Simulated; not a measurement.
{"formula": "FeRh5Ir6", "space_group": "Immm", "property": "magnetic ground state among collinear orders", "method": {"name": "r²SCAN", "program": "dft", "known_error": "On metals of V to Ni other than oxides and halides in our tests, it told rightly whether a magnet has a net moment or is an antiferromagnet in 82 of 96, made strong magnets' net moments 14% too large on average, and gave moments to 13 of 22 that have no magnetic order. Its competing phases and elements may have used any of our builds. Put on one zero, their energies agreed within 0.13 meV per atom in nine of ten, but about one magnetic run in fifty ended in another state."}, "notes": ["The moments are spins alone, and a site's is that within a sphere whose radius is about 0.4 of its atom's shortest bond.", "A label such as Rh1 counts that element's sites, in the structure's order.", "The values with spin–orbit coupling rest on a further run, with no atom moved and the spins started along c. All the others leave it out.", "r²SCAN puts the magnetic metals Cr, Fe and Co too low in energy beside many of their compounds, so one that has been made can seem unstable, most of all where that element is among its competing phases.", "Plain r²SCAN's moments in the antiferromagnetic metals that we tested were about right where the measured ones are large, but 1 to 2 μB too high where those are about 2 μB or less. Plain r²SCAN also gives moments, small or large, to many metals that have no magnetic order."], "caution": "Some of these results are doubtful; see the notes after them.", "structure": {"cell": {"a": 3.816, "b": 7.618, "c": 11.438}, "sites": [["Fe", "2a", 0, 0, 0], ["Rh", "2d", 0.5, 0, 0.5], ["Rh", "4i", 0, 0, 0.3339], ["Rh", "4j", 0.5, 0, 0.1656], ["Ir", "4h", 0, 0.2517, 0.5], ["Ir", "8l", 0, 0.2483, 0.1661]], "relaxed_in": "r²SCAN", "starting_structure": "a calculated one from the Alexandria database"}, "values": {"magnetic_order": "antiferromagnetic", "kind_of_order_is_decided_in_this_method": true, "net_moment_μB_per_formula_unit": 0.0, "site_moments_μB": {"Fe": [3.24, -3.24], "Rh1": [0.13, -0.13], "Rh2": [0.09, -0.09], "Rh3": [0.13, -0.13], "Ir1": [0.06, -0.06], "Ir2": [0.04, -0.04]}, "with_spin_orbit": {"sizes_of_spin_moments_μB": {"Fe": 3.2, "Rh": 0.11}}, "without_it_on_the_same_k_points": {"sizes_of_spin_moments_μB": {"Fe": 3.21, "Rh": 0.11}}, "list_of_orders": [{"order": "the ground state's order (spins opposed in none of the Fe–Fe pairs at 3.82 Å and all at 7.13 Å)", "energy_meV_per_magnetic_atom": -40}, {"order": "spins opposed in none of the Fe–Fe pairs at 3.82 Å and half at 7.13 Å", "energy_meV_per_magnetic_atom": -3.8}, {"order": "parallel spins", "energy_meV_per_magnetic_atom": 0}, {"order": "spins opposed in all of the Fe–Fe pairs at 3.82 Å and half at 7.13 Å", "energy_meV_per_magnetic_atom": 6.2}]}, "ground_state": {"method": "r²SCAN", "program": "dft", "energy_above_hull_meV_per_atom": 25}, "notes_on_the_results": {"notes": ["By their coarse meshes of k-points, the list's energies can be several meV off.", "Spins are parallel out to 3.82 Å, and opposed in all of the Fe–Fe pairs at 7.13 Å and in none at 7.63 Å. The spins form alternating (001) layers, 5.7 Å apart.", "This is the lowest state found from five collinear starts. The list's distances and energies, per Fe, are from rougher runs with fewer k-points, on the structure relaxed from parallel spins. With the two compared states relaxed and with the full k-points, this state lies 44 meV per Fe below parallel spins. The list leaves out the state without moments, which lies at +991."]}}